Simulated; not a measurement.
{"reaction": "Ir(EtCp)(cod) + NH3 → Ir(NH2)(cod) + EtCpH", "what": "Exchange of EtCp in (1,5-cyclooctadiene)(ethylcyclopentadienyl)iridium with NH3, in the gas", "ligands": {"EtCp": "ethylcyclopentadienyl", "cod": "1,5-cyclooctadiene", "NH2": "amido"}, "about": "Each species is calculated as one uncharged molecule in vacuum, in its lowest form found, whatever its form in a real solid, liquid or vapour. Molecules are chosen to fill series, and some have never been made.", "series": ["Exchange of X in Ir(cod)X with NH3, in the gas", "Exchange of EtCp in Ir(EtCp)(cod) with a co-reactant, in the gas"], "method": {"program": "The DFT code, in Gaussian basis sets, with all electrons and scalar relativity (X2C).", "structures": "Shapes, conformers and spins were searched with the learned potential OrbMol-v2. The lowest few of each spin were then relaxed in PBE0-D3(BJ), which also gave the harmonic vibrations. That used x2c-TZVPPall on C and H, and the energies' basis on other atoms.", "energies": "Single points on those structures, each with a search for lower electronic states, in x2c-TZVPPall (quadruple zeta from K on) with added diffuse functions, and with no counterpoise correction. Open shells are unrestricted, and so is a singlet where that lowers it. Each species has the spin that is lowest in ωB97M-V, which is the main method. ωB97M(2) is a double hybrid. Its second-order term can fail badly for a partly filled d shell, above all in the first row.", "CCSD(T)": "On restricted Hartree–Fock orbitals, in x2c-TZVPPall, plus MP2's change on going to x2c-QZVPPall with added diffuse functions. Hf to Hg instead have cc-pwCVTZ-PP and cc-pwCVQZ-PP, with core potentials. The valence is correlated, with any shells just under it, and the rest is frozen. It isn't extrapolated to a complete basis.", "thermal_terms": "An ideal gas at 1 bar, of rigid rotors with PBE0-D3(BJ)'s unscaled harmonic vibrations. The entropy of modes under about 100 cm⁻¹ is damped by Grimme's formula. Only one conformer counts, so entropies and free energies of floppy molecules are rough. All the methods share these terms, and the spin–orbit shift.", "charges_and_bond_orders": "Intrinsic charges and spin populations come from the DFT code's own form of intrinsic atomic orbitals, and bond orders are Wiberg–Mayer indices in similar orbitals.", "spin_orbit_coupling": "Its shift is that of self-consistent two-component PBE0, in a triple-zeta basis with spin–orbit core potentials on heavy atoms. A light degenerate radical has its first-order lowering instead, and a free F, Cl or Br atom has its hydride's shift plus that lowering (an atom's from the DFT code's built-in PBE atom)."}, "check_against_measurements": "This reaction counts as unchecked, as the check had too few cases like it. On 30 measured exchange enthalpies (nearly all the mean, per ligand, of replacing all of a centre's halides, methyls or hydrides with HF or water), ωB97M-V is off by a mean of 5 kJ/mol (11%), and passes the marks that were set beforehand.", "check_of_the_search": "Of 139 random reactions that were searched again, with 2.5 times the effort and other random starts, 0 of 263 species and 2 of 32 saddles came out over 4 kJ/mol lower. The largest fall in a barrier was 41 kJ/mol (13%). The reaction enthalpies moved by a mean of 0.1 kJ/mol (0.04%). That leaves out 1 whose repeat hadn't ended.", "doubts": ["Some of these results are doubtful; see the notes after them."], "products_less_reactants": {"enthalpy_at_298_K_kJ_per_mol": {"ωB97M-V": 238.5, "PBE0-D3(BJ)": 227.6, "r²SCAN-D4": 211.7, "ωB97M(2)": 257.5, "CCSD(T)": 233.4}, "agreement": "The 5 values agree on its sign. They span 46 kJ/mol, or 19% of ωB97M-V's.", "its_parts_kJ_per_mol": {"ωB97M-V electronic energy": 245.5, "spin–orbit shift": -1.9, "PBE0-D3(BJ) zero-point energy": -3.0, "heating to 298 K": -2.1}, "PBE0-D3(BJ)_entropy_at_298_K_J_per_mol_K": 58, "ωB97M-V_Gibbs_energy_at_1_bar_kJ_per_mol": {"298 K": 221, "500 K": 209, "700 K": 196}, "D3(BJ)_dispersion's_part_of_PBE0's_value_kJ_per_mol": 21.4}, "barrier": {"path": "One step, in the reactant's spin, in which one molecule of the co-reactant binds to the centre, and passes a hydrogen to the leaving ligand's donor atom. No other mechanism was searched, and one may be faster. Any complex of the two reactants isn't calculated here. Where a Lewis acid meets a base such as NH3 or H2O, the barrier from their complex can be higher by 100 kJ/mol or more.", "search": "It's the lowest found in 32 tries with the learned potential OrbMol-v2, refined in ωB97M-V. It was followed downhill to both sides in ωB97M-V too.", "check_against_measurements": "This kind of step is unchecked, as the check had no such case. A check on 9 measured activation energies (of β-hydride elimination from alkyls of B, Al and Ga, and of the decay of SiH4, Si2H6 and GeH4) missed its marks, as only 5 gave a saddle in PBE0. With ωB97M-V added for such saddles, 9 of the same cases give one, and ωB97M-V is off by a mean of 10 kJ/mol (6.3%), and most on Si2H6, whose saddle lies under its products. Its changes between like molecules are 83% off, and too few are clear for a verdict.", "notes": ["PBE0-D3(BJ) gave no saddle here that could be followed down to both sides, so for this barrier the structures and vibrations of the saddle and the reactants are ωB97M-V's.", "In enthalpy the saddle lies below the separate products, so parting those takes more than this barrier."], "from_the_separate_reactants_to_the_saddle_without_tunnelling": {"enthalpy_at_298_K_kJ_per_mol": {"ωB97M-V": 151.4, "PBE0-D3(BJ)": 129.7, "r²SCAN-D4": 107.0, "ωB97M(2)": 150.5, "CCSD(T)": 142.6}, "agreement": "The 5 values agree on its sign. They span 44 kJ/mol, or 29% of ωB97M-V's.", "its_parts_kJ_per_mol": {"ωB97M-V electronic energy": 159.3, "spin–orbit shift": -0.7, "ωB97M-V zero-point energy": -2.4, "heating to 298 K": -4.8}, "ωB97M-V_entropy_at_298_K_J_per_mol_K": -160, "ωB97M-V_Gibbs_energy_at_1_bar_kJ_per_mol": {"298 K": 199, "500 K": 232, "700 K": 264}, "D3(BJ)_dispersion's_part_of_PBE0's_value_kJ_per_mol": -16.2}, "saddle_in_ωB97M-V_with_PBE0's_charges_and_orders": {"imaginary_wavenumber_cm⁻¹": 852, "breaking": [{"bond": "N–H", "length_Å": 1.511, "order": 0.3}, {"bond": "Ir–C", "length_Å": 3.215, "order": 0.02}], "forming": [{"bond": "C–H", "length_Å": 1.24, "order": 0.56}, {"bond": "Ir–N", "length_Å": 2.059, "order": 0.55}], "moving_hydrogen's_intrinsic_charge_e": 0.25, "centre's_intrinsic_charge_e": 0.7, "atoms_Å": "Ir 0.000 0.000 0.000; C -0.910 0.629 3.018; C 0.349 0.059 2.534; C 1.709 0.598 2.865; C 1.935 2.037 2.404; C 0.070 -1.170 1.932; C -1.361 -1.425 2.081; C -1.914 -0.410 2.789; H -0.914 1.245 3.911; H 2.469 -0.051 2.427; H 1.840 0.545 3.950; H 1.161 2.700 2.794; H 2.900 2.411 2.746; H 1.911 2.090 1.314; H 0.804 -1.943 1.759; H -1.877 -2.285 1.683; H -2.964 -0.302 3.017; C -0.928 -0.977 -2.696; C 0.102 -2.046 -2.310; C 0.567 -1.884 -0.871; C 1.712 -1.143 -0.524; C 2.597 -0.409 -1.506; C 1.793 0.476 -2.464; C 0.519 0.979 -1.808; C -0.726 0.317 -1.939; H -0.918 -0.796 -3.777; H -1.927 -1.342 -2.454; H -0.340 -3.035 -2.434; H 0.962 -2.018 -2.980; H 0.281 -2.695 -0.210; H 2.237 -1.436 0.381; H 3.228 -1.115 -2.058; H 3.273 0.221 -0.925; H 2.400 1.327 -2.772; H 1.545 -0.063 -3.379; H 0.483 2.051 -1.649; H -1.618 0.938 -1.895; N -1.025 1.685 0.593; H -1.209 1.350 2.055; H -0.385 2.466 0.704; H -1.735 2.001 -0.060"}}, "rates": {"method": "Transition-state theory for this one path, with no tunnelling or recrossing, for a free precursor molecule in 100 Pa of the co-reactant. It's capped where the step or its reverse would outrun the collisions of hard spheres 5 Å across. Where the two bind by over about 90 kJ/mol, most of the precursor can be held as their complex, and reacts more slowly than this. It's the forward rate alone, in the high-pressure limit, so a small molecule at a reactor's pressure can be far slower, and a surface far faster. The rates aren't checked against measurements, and an error of 10 kJ/mol changes one 8-fold at 300 °C. The methods share their entropies, whose error can be tenfold too, and isn't in the spread.", "200 °C": {"log10_of_the_rate_per_s": {"ωB97M-V": -16.6, "PBE0-D3(BJ)": -15.4, "r²SCAN-D4": -13.6, "ωB97M(2)": -18.7, "CCSD(T)": -16.0}, "spread_across_methods_in_powers_of_ten": 5.1, "in_ωB97M-V": {"set_by": "the products' parting", "ΔH_kJ_per_mol": 238, "log10_of_the_prefactor_of_exp(−ΔH/RT)_per_s": 9.7}}, "300 °C": {"log10_of_the_rate_per_s": {"ωB97M-V": -12.1, "PBE0-D3(BJ)": -11.0, "r²SCAN-D4": -9.5, "ωB97M(2)": -13.7, "CCSD(T)": -11.5}, "spread_across_methods_in_powers_of_ten": 4.2, "in_ωB97M-V": {"set_by": "the saddle", "ΔH_kJ_per_mol": 152, "log10_of_the_prefactor_of_exp(−ΔH/RT)_per_s": 1.7}}, "400 °C": {"log10_of_the_rate_per_s": {"ωB97M-V": -10.0, "PBE0-D3(BJ)": -8.3, "r²SCAN-D4": -6.7, "ωB97M(2)": -10.2, "CCSD(T)": -9.3}, "spread_across_methods_in_powers_of_ten": 3.6, "in_ωB97M-V": {"set_by": "the saddle", "ΔH_kJ_per_mol": 153, "log10_of_the_prefactor_of_exp(−ΔH/RT)_per_s": 1.9}}}, "species": [{"species": "Ir(EtCp)(cod)", "name": "(1,5-cyclooctadiene)(ethylcyclopentadienyl)iridium", "formula": "C15H21Ir", "spin": "singlet", "spins_tried": ["singlet", "triplet"], "starts_relaxed": {"by the learned potential": 58, "by DFT, until clearly higher": 5}, "in_PBE0-D3(BJ)": {"bonds_to_the_centre": [{"ligand": "EtCp", "count": 1, "binds": "by 5 of its 5 possible donor atoms", "distances_Å": {"Ir–C": [2.2, 2.212, 2.224, 2.263, 2.285]}, "sum_of_those_bonds'_orders": 1.24, "ligand's_intrinsic_charge_e": -0.36}, {"ligand": "cod", "count": 1, "binds": "by 4 of its 4 possible donor atoms", "distances_Å": {"Ir–C": [2.094, 2.097, 2.103, 2.103]}, "sum_of_those_bonds'_orders": 2.27, "ligand's_intrinsic_charge_e": -0.47}], "angles_degrees": {"EtCp–Ir–cod": [179]}, "centre's_charge_e": {"intrinsic": 0.82, "Bader": 0.56}, "dipole_moment_D": 1.25, "highest_filled_level_eV": -5.56, "orbital_gap_eV": 5.35, "zero_point_energy_kJ_per_mol": 851.4, "entropy_at_298_K_J_per_mol_K": 506, "strongest_harmonic_infrared_bands_[cm⁻¹,km/mol]": [[3008, 136], [3058, 133], [3092, 44], [3113, 57], [3129, 115]], "atoms_Å": "Ir 0.000 0.000 0.000; C -1.621 -0.254 1.483; C -1.304 1.143 1.487; C -2.249 2.249 1.148; C -1.583 3.471 0.541; C 0.048 1.255 1.882; C 0.565 -0.060 2.125; C -0.488 -0.999 1.926; H -2.587 -0.664 1.229; H -2.789 2.538 2.057; H -3.005 1.859 0.462; H -1.036 3.197 -0.363; H -2.323 4.230 0.284; H -0.873 3.926 1.235; H 0.610 2.172 1.963; H 1.564 -0.288 2.462; H -0.440 -2.064 2.083; C 1.465 1.492 -2.206; C 0.154 1.095 -2.879; C -0.819 0.503 -1.871; C -0.924 -0.909 -1.645; C -0.060 -1.934 -2.341; C 1.423 -1.593 -2.221; C 1.698 -0.778 -0.967; C 1.736 0.654 -0.979; H 2.308 1.445 -2.908; H 1.398 2.534 -1.881; H -0.301 1.967 -3.353; H 0.329 0.378 -3.685; H -1.740 1.070 -1.751; H -1.914 -1.280 -1.391; H -0.361 -2.051 -3.391; H -0.245 -2.897 -1.860; H 2.014 -2.510 -2.193; H 1.771 -1.043 -3.098; H 2.359 -1.263 -0.254; H 2.428 1.119 -0.280"}}, {"species": "NH3", "name": "ammonia", "formula": "H3N", "smiles": "N", "spin": "singlet"}, {"species": "Ir(NH2)(cod)", "name": "amido(1,5-cyclooctadiene)iridium", "formula": "C8H14IrN", "spin": "singlet", "spins_tried": ["singlet", "triplet"], "starts_relaxed": {"by the learned potential": 54, "by DFT, until clearly higher": 3}, "in_PBE0-D3(BJ)": {"bonds_to_the_centre": [{"ligand": "NH2", "count": 1, "distances_Å": {"Ir–N": 1.942}, "bond_order": 0.75, "relaxed_force_constant_N_per_m": 322, "ligand's_intrinsic_charge_e": -0.43}, {"ligand": "cod", "count": 1, "binds": "by 4 of its 4 possible donor atoms", "distances_Å": {"Ir–C": [2.025, 2.054, 2.112, 2.118]}, "sum_of_those_bonds'_orders": 2.54, "ligand's_intrinsic_charge_e": -0.28}], "angles_degrees": {"N–Ir–cod": [147]}, "centre's_charge_e": {"intrinsic": 0.71, "Bader": 0.63}, "dipole_moment_D": 0.82, "highest_filled_level_eV": -5.69, "orbital_gap_eV": 4.22, "zero_point_energy_kJ_per_mol": 546.7, "entropy_at_298_K_J_per_mol_K": 417, "strongest_harmonic_infrared_bands_[cm⁻¹,km/mol]": [[637, 81], [3020, 89], [3063, 76], [3099, 68], [3126, 65]], "atoms_Å": "Ir 0.000 0.000 0.000; N -0.711 -1.669 0.693; H -0.230 -2.559 0.716; H -1.339 -1.631 1.488; C 2.231 -0.423 -1.859; C 1.655 0.913 -2.353; C 0.356 1.273 -1.654; C 0.330 2.035 -0.462; C 1.542 2.634 0.211; C 2.596 1.566 0.489; C 1.939 0.205 0.648; C 1.834 -0.738 -0.440; H 3.324 -0.436 -1.959; H 1.857 -1.233 -2.489; H 1.485 0.855 -3.429; H 2.380 1.718 -2.207; H -0.519 1.322 -2.298; H -0.600 2.573 -0.269; H 1.212 3.066 1.159; H 1.960 3.462 -0.375; H 3.333 1.523 -0.316; H 3.154 1.811 1.394; H 2.043 -0.231 1.640; H 1.917 -1.795 -0.184"}}, {"species": "EtCpH", "name": "1-ethylcyclopentadiene", "formula": "C7H10", "smiles": "CCC1=CC=CC1", "spin": "singlet"}], "notes_on_the_results": {"doubts": ["By the learned potential, Ir(NH2)(cod) has a rearranged form, with 1 C–H bond broken, that is about 12 kJ/mol lower. The values are for the intact form."]}, "run_times": ["search over shapes, conformers and spins, with the learned potential OrbMol-v2, 4 runs (4 to 37 atoms): 11 to 334 s each on 4 vCPUs (AMD EPYC, Intel Xeon).", "PBE0-D3(BJ) relaxations and vibrations, in the DFT code, 2 runs (24 to 37 atoms): 476 to 965 s each on 16 vCPUs (AMD EPYC).", "single points in four functionals, with PBE0's charges and bond orders, in the DFT code, 4 runs (24 to 41 atoms): 307 to 448 s each on 16 vCPUs (AMD EPYC).", "PBE0-D3(BJ) relaxations and vibrations, in the DFT code (4 atoms): 7 s on 4 vCPUs (AMD EPYC).", "single points in four functionals, with PBE0's charges and bond orders, in the DFT code, 2 runs (4 atoms): 7 to 15 s each on 4 vCPUs (AMD EPYC).", "PBE0-D3(BJ) relaxations and vibrations, in the DFT code (17 atoms): 26 s on 8 vCPUs (AMD EPYC).", "single points in four functionals, with PBE0's charges and bond orders, in the DFT code (17 atoms): 40 s on 8 vCPUs (AMD EPYC).", "PBE0 single points without and with spin–orbit coupling, in the DFT code, 3 runs (37 to 41 atoms): 26 to 28 s each on 16 vCPUs (AMD EPYC).", "CCSD(T) in a triple-zeta basis, and MP2 in a quadruple-zeta one, in the DFT code, 4 runs (24 to 41 atoms): 38 to 254 s each on one H200.", "PBE0 single points without and with spin–orbit coupling, in the DFT code, 3 runs (4 to 17 atoms): 3 to 6 s each on 4 vCPUs (AMD EPYC).", "CCSD(T) in a triple-zeta basis, and MP2 in a quadruple-zeta one, in the DFT code, 2 runs (4 atoms): 3 to 4 s each on 4 vCPUs (AMD EPYC).", "PBE0 single points without and with spin–orbit coupling, in the DFT code (24 atoms): 25 s on 8 vCPUs (AMD EPYC).", "CCSD(T) in a triple-zeta basis, and MP2 in a quadruple-zeta one, in the DFT code (17 atoms): 94 s on 16 vCPUs (AMD EPYC).", "search for the saddle point, with the learned potential OrbMol-v2 (41 atoms): 1,157 s on 4 vCPUs (AMD EPYC).", "PBE0-D3(BJ) saddle search and vibrations, in the DFT code (41 atoms): 1,788 s on 16 vCPUs (AMD EPYC).", "ωB97M-V saddle search, relaxations and vibrations, in the DFT code (41 atoms): 184 s on one H200."]}